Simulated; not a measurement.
{"formula": "C20H28Cd3N2O20", "space_group": "P-1", "property": "orbital make-up of the electronic states", "method": {"name": "r²SCAN+rVV10, with Löwdin's projections of the states", "program": "our DFT code", "known_error": "In our tests on 61 crystals, our DFT code and VASP agreed within 0.05 eV on a centre and 1 point on a share nine times in ten, but another choice of orbitals often changes a share by 10 to 60% of itself, and typically moves a centre by 0.1 eV, or by 0.3 for an early metal's d and 0.7 for a metal's p."}, "notes": ["Our DFT code projects the states on free atoms' orbitals, made orthogonal by Löwdin's method, and our own script averages over energy, so counts and shares are approximate.", "A shell's centre is the mean energy of the middle 80% of its filled states, over all its element's atoms, and its marks are the means around their 10% and 90% points. Its count includes its share of the bonds, so a formally empty shell has one too.", "What a shell has below the lowest energy that is counted, as in the 2s bands of N, O and F, is left out, so its count can be short.", "In our tests against measurement (in arXiv:1505.05245 and arXiv:2007.11150), r²SCAN put the d states of Zn and Cd 1.6 to 3.2 eV too high.", "Energies are from the valence-band top, and states are counted down to −12 eV, or −17 for Cd 4d. A shell may have gaps between its marks, so its centre is a mean and needn't be a level. Weight in a distant band can pull a mark far out, and the centre too.", "The shares of the highest filled and the lowest empty state are means over any states that are degenerate with them. Those within 0.3 eV can differ, since a flatter band nearby can outweigh that state.", "The rest of the states lies in shells that aren't named, such as most elements' outer s, or in no orbital, as between the atoms. Most metals' empty p shells aren't projected on, so their neighbours' counts and shares take in part of that weight.", "The remaining notes are on the crystal's structure and ground state.", "The gap in r²SCAN+rVV10 is typically 20 to 30% too narrow, by our tests."], "values": {"filled_shells": {"N 2p": {"electrons_per_atom": 3.7, "centre_eV": -5.32, "lower_mark_eV": -9.2, "upper_mark_eV": -0.5}, "H 1s": {"electrons_per_atom": 0.5, "centre_eV": -6.54, "lower_mark_eV": -9.0, "upper_mark_eV": -3.4}, "Cd 4d": {"electrons_per_atom": 10.0, "centre_eV": -6.5, "lower_mark_eV": -7.5, "upper_mark_eV": -4.6}, "C 2p": {"electrons_per_atom": 2.5, "centre_eV": -5.17, "lower_mark_eV": -9.5, "upper_mark_eV": -1.2}, "O 2p": {"electrons_per_atom": 4.9, "centre_eV": -3.84, "lower_mark_eV": -8.0, "upper_mark_eV": -1.2}}, "shares_within_0.3_eV_of_the_valence_band_top_percent": {"C 2p": 54, "N 2p": 26, "O 2p": 11, "H 1s": 3, "Cd 4d": 2, "the rest": 4}, "shares_within_0.3_eV_of_the_conduction_band_bottom_percent": {"C 2p": 78, "O 2p": 16, "H 1s": 1, "the rest": 5}, "shares_of_the_highest_filled_state_percent": {"C 2p": 57, "N 2p": 23, "O 2p": 12, "H 1s": 3, "Cd 4d": 2, "the rest": 3}, "shares_of_the_lowest_empty_state_percent": {"C 2p": 77, "O 2p": 16, "H 1s": 1, "the rest": 5}}, "structure": {"cell": {"a": 7.594, "b": 8.838, "c": 11.295, "alpha": 67.97, "beta": 77.44, "gamma": 72.35}, "sites": [["N", "2i", 0.439, 0.4145, 0.7488], ["H", "2i", 0.0286, 0.7112, 0.4455], ["H", "2i", 0.0225, 0.6746, 0.7032], ["H", "2i", 0.0426, 0.9261, 0.2571], ["H", "2i", 0.0536, 0.1093, 0.1895], ["H", "2i", 0.0469, 0.134, 0.3698], ["H", "2i", 0.1406, 0.1245, 0.5542], ["H", "2i", 0.2065, 0.6055, 0.8771], ["H", "2i", 0.2687, 0.654, 0.2485], ["H", "2i", 0.3451, 0.9789, 0.4125], ["H", "2i", 0.3177, 0.2655, 0.2551], ["H", "2i", 0.2198, 0.8827, 0.532], ["H", "2i", 0.3477, 0.759, 0.3239], ["H", "2i", 0.392, 0.5408, 0.7033], ["H", "2i", 0.3855, 0.8652, 0.0761], ["Cd", "1a", 0, 0, 0], ["Cd", "2i", 0.2366, 0.3023, 0.683], ["C", "2i", 0.1031, 0.5755, 0.1206], ["C", "2i", 0.2442, 0.4462, 0.0711], ["C", "2i", 0.2809, 0.4857, 0.9381], ["C", "2i", 0.3314, 0.5082, 0.4381], ["C", "2i", 0.342, 0.2953, 0.1516], ["C", "2i", 0.3707, 0.6386, 0.3099], ["C", "2i", 0.4122, 0.3742, 0.8841], ["C", "2i", 0.4152, 0.9771, 0.8206], ["C", "2i", 0.4779, 0.1857, 0.0971], ["C", "2i", 0.4881, 0.776, 0.0361], ["O", "2i", 0.0214, 0.5292, 0.2344], ["O", "2i", 0.0508, 0.7838, 0.6817], ["O", "2i", 0.065, 0.1941, 0.6073], ["O", "2i", 0.0975, 0.9998, 0.177], ["O", "2i", 0.0762, 0.7236, 0.0445], ["O", "2i", 0.184, 0.5516, 0.5088], ["O", "2i", 0.2262, 0.9919, 0.4679], ["O", "2i", 0.2698, 0.0593, 0.8717], ["O", "2i", 0.4401, 0.3657, 0.4707], ["O", "2i", 0.4697, 0.0378, 0.7031]], "relaxed_in": "r²SCAN+rVV10", "starting_structure": "a measured one from the Crystallography Open Database"}, "ground_state": {"method": "r²SCAN+rVV10", "program": "our DFT code", "energy_above_hull_meV_per_atom": 108, "magnetic_order": "none"}, "run_times": {"this_property": ["Our DFT code, r²SCAN+rVV10 single point with density of states (73 atoms, 48 k-points, 336-point k-mesh for the density of states): 3.9 min on 16 vCPUs (AMD EPYC)."]}}